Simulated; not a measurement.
{"formula": "Zr2VPd4As4", "space_group": "Pm", "property": "orbital make-up of the electronic states", "method": {"name": "r²SCAN, with Löwdin's projections of the states", "program": "our DFT code", "known_error": "In our tests on 61 crystals, our DFT code and VASP agreed within 0.05 eV on a centre and 1 point on a share nine times in ten, but another choice of orbitals often changes a share by 10 to 60% of itself, and typically moves a centre by 0.1 eV, or by 0.3 for an early metal's d and 0.7 for a metal's p."}, "notes": ["Our DFT code projects the states on free atoms' orbitals, made orthogonal by Löwdin's method, and our own script averages over energy, so counts and shares are approximate.", "A shell's centre is the mean energy of the middle 80% of its filled states, over all its element's atoms, and its marks are the means around their 10% and 90% points. Its count includes its share of the bonds, so a formally empty shell has one too.", "Energies are from the Fermi level, and states are counted down to −12 eV, or −17 for Zr 4d, V 3d, As 4s and As 4p. A shell may have gaps between its marks, so its centre is a mean and needn't be a level. Weight in a distant band can pull a mark far out, and the centre too.", "Densities of states are of both spins, and are converged to about 5%, except beside narrow peaks and in dips. Those at the Fermi level are averaged over about 0.1 eV, so beside a steep edge they take in its tail.", "The rest of the states lies in shells that aren't named, such as most elements' outer s, or in no orbital, as between the atoms. Most metals' empty p shells aren't projected on, so their neighbours' counts and shares take in part of that weight.", "The remaining notes are on the crystal's structure and ground state.", "r²SCAN can give a metal moments that are too large, or that the real one lacks, and can choose the wrong order."], "caution": "The crystal's structure or ground state is in some doubt; see the notes after the results.", "values": {"filled_shells": {"Zr 4d": {"electrons_per_atom": 3.0, "centre_eV": -2.86, "lower_mark_eV": -7.4, "upper_mark_eV": -0.6}, "V 3d": {"electrons_per_atom": 3.9, "centre_eV": -1.74, "lower_mark_eV": -4.7, "upper_mark_eV": -0.4}, "Pd 4d": {"electrons_per_atom": 9.2, "centre_eV": -3.66, "lower_mark_eV": -5.5, "upper_mark_eV": -1.7}, "As 4s": {"electrons_per_atom": 1.6, "centre_eV": -11.89, "lower_mark_eV": -12.6, "upper_mark_eV": -7.0}, "As 4p": {"electrons_per_atom": 3.7, "centre_eV": -4.0, "lower_mark_eV": -6.2, "upper_mark_eV": -1.0}}, "states_at_the_fermi_level_per_eV_per_atom": 0.33, "mean_states_per_eV_per_atom_in_ranges_from_the_fermi_level": {"−1.5 to 0 eV": 0.58, "−0.3 to 0 eV": 0.28, "0 to 0.3 eV": 0.25, "0 to 1.5 eV": 0.51}, "shares_at_the_fermi_level_percent": {"V 3d": 35, "Pd 4d": 21, "Zr 4d": 20, "As 4p": 19, "As 4s": 1, "the rest": 4}, "states_at_the_fermi_level_per_eV_per_atom_of_its_element": {"Zr 4d": 0.36, "V 3d": 1.26, "Pd 4d": 0.19, "As 4s": 0.011, "As 4p": 0.17}}, "structure": {"cell": {"a": 6.415, "b": 3.921, "c": 7.658, "beta": 90.62}, "sites": [["Zr", "1a", 0, 0, 0], ["Zr", "1b", 0.0835, 0.5, 0.3803], ["V", "1a", 0.5071, 0, 0.8659], ["Pd", "1a", 0.3974, 0, 0.2605], ["Pd", "1a", 0.9042, 0, 0.6314], ["Pd", "1b", 0.1845, 0.5, 0.7516], ["Pd", "1b", 0.6874, 0.5, 0.1248], ["As", "1a", 0.3221, 0, 0.5778], ["As", "1a", 0.7928, 0, 0.3165], ["As", "1b", 0.2954, 0.5, 0.062], ["As", "1b", 0.7543, 0.5, 0.8027]], "relaxed_in": "r²SCAN", "starting_structure": "a calculated one from the Open Quantum Materials Database"}, "ground_state": {"method": "r²SCAN", "program": "our DFT code", "energy_above_hull_meV_per_atom": 29, "magnetic_order": "antiferromagnetic", "kind_of_order_is_decided_in_this_method": false}, "notes_on_the_results": {"notes": ["Within 1.5 eV of the Fermi level the density of states, per eV and atom and averaged over about 0.1 eV, is highest (0.80) at the lower end of that range. Within 1.5 eV of the Fermi level it is lowest (0.23) at −0.15 eV.", "The remaining notes are on the crystal's structure and ground state.", "The magnetic order is undecided, since the lowest states are too close to rank with confidence."]}, "run_times": {"this_property": ["Our DFT code, r²SCAN single point with density of states (22 atoms, 162 k-points, 850-point k-mesh for the density of states, spin-polarised): 7.4 min on 16 vCPUs (AMD EPYC)."]}}